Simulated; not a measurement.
{"formula": "K4IrO6", "space_group": "R-3c", "property": "Bader charges", "method": {"name": "r²SCAN, with Bader's analysis of the density", "program": "our DFT code", "known_error": "In our tests on over 100 crystals, our DFT code's and VASP's mean charges of an element differed by 0.01 e in the median, and by about 0.3 e at most, in perchlorates, where our DFT code's match a calculation with all the electrons."}, "notes": ["A Bader charge is not an oxidation state: in a salt it's usually smaller, and in an alloy it also counts how the atoms share the space.", "Our own script averages the atoms' charges, and gives any maximum of the density on a bond between two like atoms of a non-metal or metalloid to those atoms.", "The values leave out spin–orbit coupling.", "The remaining notes are on the crystal's structure and ground state.", "The magnetic orders were compared without spin–orbit coupling, which is strong on Ir, and can change which is lowest.", "r²SCAN can choose the wrong magnetic order, or give one to a crystal that really has none."], "caution": "The crystal's structure or ground state is in some doubt; see the notes after the results.", "structure": {"cell": {"a": 10.045, "c": 12.792}, "sites": [["K", "6a", 0, 0, 0.25], ["K", "18e", 0.3564, 0, 0.25], ["Ir", "6b", 0, 0, 0], ["O", "36f", 0.0175, 0.1607, 0.4147]], "relaxed_in": "r²SCAN", "starting_structure": "a calculated one from the Alexandria database"}, "values": {"mean_charges_e": {"K": 0.86, "Ir": 2.5, "O": -0.99}, "mean_basin_volumes_Å3": {"K": 19.6, "Ir": 9.6, "O": 16.1}}, "ground_state": {"method": "r²SCAN", "program": "our DFT code", "energy_above_hull_meV_per_atom": 20, "magnetic_order": "ferromagnetic", "kind_of_order_is_decided_in_this_method": false}, "notes_on_the_results": {"notes": ["The remaining notes are on the crystal's structure and ground state.", "The magnetic order is undecided, since the lowest states are too close to rank with confidence.", "A distortion to a lower symmetry strains the crystal by up to 0.4% and shifts atoms by up to 0.07 Å, which is averaged out in the structure that is given.", "Without a U, the gap in r²SCAN of a compound with moments on an open d shell can be several times too narrow."]}, "run_times": {"this_property": ["Our DFT code, r²SCAN single point with Bader charges (22 atoms, 250 k-points, spin-polarised): 3.2 min on 16 vCPUs (Intel Xeon)."]}}